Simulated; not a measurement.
{"pair": "Au–Hg", "atomic_numbers": [79, 80], "series": ["Short-range repulsion between Au and another atom", "Short-range repulsion between Hg and another atom"], "about": "The energy of two neutral atoms as they're pushed together, over that of the separate atoms in the same method. It sets how an ion scatters and slows in plasma etching, sputtering and implantation. Each value is that of the lowest electronic state found with the nuclei at rest. A real collision can be too fast to stay in that state, and can eject electrons, and in a solid the neighbours change the last few eV.", "method": "All-electron calculations in PySCF, spin-unrestricted, with scalar relativity (spin-free X2C), Gaussian nuclei, density fitting and no spin–orbit coupling. The basis is Dyall's uncontracted all-electron triple-zeta one, to which we added even-tempered diffuse functions, and d and f functions in its gaps. It has no counterpoise correction. Of the functionals, r²SCAN is the main one, and only ωB97M-V has a term for dispersion.", "search": "At each distance r²SCAN searched the spins and the numbers of filled σ, π, δ and φ orbitals, in the like double-zeta basis, with real orbitals and the symmetry C2v. It moved one electron at a time, tried the neighbouring distances' configurations and orbitals, and tried opposite spins on the two atoms. The other methods ranked up to twelve of its configurations within 2 eV of its lowest, in that basis. Its own lowest few and each of theirs were then run in the triple-zeta basis, where each method gives its lowest. They all start from r²SCAN's orbitals, so they can miss a state that it puts higher or lacks, as where Hartree–Fock would part the two spins further, or slide into another of the same symmetry. No solution's stability was tested, so one may be a saddle point, and too high. For each free atom, up to eight within 2 eV were run in every method. A d-block atom was also run from every high-spin filling of its s and d orbitals, and of their hybrids. Under about 100 eV, Hartree–Fock then made a like search of its own for the pair, and gives the lower of its two results. MP2 and CCSD(T) weren't run on that search's states.", "correlated_methods": "CCSD(T) is unrestricted MP2 in the triple-zeta basis, plus the difference between CCSD(T) and MP2 in the double-zeta one, without its highest empty orbitals. For the pair it's the lowest over the configurations that are lowest in r²SCAN, ωB97M-V or MP2. A run with an amplitude over 0.6 has broken down, and isn't counted, for the pair or for an atom. CCSD(T) also needs the same Hartree–Fock determinant in both bases. So under 100 eV it isn't given where a jump in the difference between their MP2 correlation energies suggests otherwise, as at about 0.2% of points. MP2 and CCSD(T) correlate the outer 23 of the 159 electrons, and are given only at distances where a gap still lies between those and the rest. In MP2 tests of four heavy pairs that freeze shallow shells, that raised the repulsion by up to 4% at 20 to 110 eV, and by up to 16% at a few eV.", "formulas": "ZBL, Kr–C and Molière aren't calculations of this pair. They're the general screened Coulomb formulas that simulators of sputtering and implantation use, with the last two on Firsov's screening length, as in SDTrimSP's manual (Mutzke et al., report IPP 2019-02).", "numerical_checks": "A sample of 89 pairs was searched again, about twice as widely. Atoms with open d shells are the hardest to search, and there is one such atom in 39 of those pairs, and two in 14. Of the sample's 1845 distances, the second search was over 0.05 eV lower at 5 (at worst by 0.08 eV, for Mg–La at 2.2 Å, or 4% of its energy of 2.11 eV), and the first at 4 (at worst by 0.12 eV, for Br–Zr at 2 Å, or 7.1% of its energy of -1.67 eV). At 24 test geometries of 12 pairs, a much finer grid, exact integrals on the same density, and dropping fewer nearly dependent functions each moved r²SCAN's repulsion by at most 0.004 eV, and at most 0.7%.", "lab_check": "This sort of pair hasn't been checked against measurements, which we have only for pairs of noble gases. Pairs of noble gases missed our check against 26 curves of 14 pairs, which were fitted to the scattering of fast beams between 1954 and 1974, and mostly come from one review (Leonas, Sov. Phys. Usp. 15, 266 (1973)). At the middles of those curves, from 0.4 to 78 eV, r²SCAN's closest approach is off by a mean 5.4% (the mark was 5%, the signed mean is +3.7% and the worst 13%), CCSD(T)'s by 5.4% and the ZBL formula's by 9.7%. In its changes between pairs, of a mean 0.61 Å, r²SCAN is off by 21% (the mark was a third), with the right sign in 219 of the 222 over 0.1 Å.", "doubts": ["Some of these results are doubtful; see the notes after them."], "free_atoms_in_r²SCAN": {"Au": {"spin": 1, "highest_filled_level_eV": -6.33}, "Hg": {"spin": 0, "highest_filled_level_eV": -7.01}}, "energies_eV": [{"distance_Å": 0.45, "r²SCAN": 8231.8, "LDA": 8210.9, "PBE0": 8226.0, "ωB97M-V": 8230.4, "Hartree–Fock": 8240.4, "MP2": 8235.8, "CCSD(T)": 8236.8, "ZBL": 9523.0, "Kr–C": 7714.8, "Molière": 9945.2}, {"distance_Å": 0.5, "r²SCAN": 5718.5, "LDA": 5702.0, "PBE0": 5713.4, "ωB97M-V": 5716.5, "Hartree–Fock": 5720.2, "ZBL": 6809.0, "Kr–C": 5421.3, "Molière": 7178.8}, {"distance_Å": 0.6, "r²SCAN": 2991.2, "LDA": 2979.3, "PBE0": 2987.9, "ωB97M-V": 2990.0, "Hartree–Fock": 2992.5, "ZBL": 3670.3, "Kr–C": 2824.6, "Molière": 3857.9}, {"distance_Å": 0.7, "r²SCAN": 1684.3, "LDA": 1675.2, "PBE0": 1682.2, "ωB97M-V": 1683.8, "Hartree–Fock": 1686.8, "ZBL": 2086.5, "Kr–C": 1550.9, "Molière": 2135.0}, {"distance_Å": 0.8, "r²SCAN": 990.0, "LDA": 983.1, "PBE0": 988.8, "ωB97M-V": 990.0, "Hartree–Fock": 993.0, "ZBL": 1234.9, "Kr–C": 883.0, "Molière": 1206.5}, {"distance_Å": 0.9, "r²SCAN": 602.9, "LDA": 597.5, "PBE0": 602.1, "ωB97M-V": 603.0, "Hartree–Fock": 605.7, "MP2": 605.1, "CCSD(T)": 605.5, "ZBL": 755.1, "Kr–C": 515.7, "Molière": 692.7}, {"distance_Å": 1.0, "r²SCAN": 379.5, "LDA": 375.2, "PBE0": 379.1, "ωB97M-V": 379.8, "Hartree–Fock": 382.5, "MP2": 381.4, "CCSD(T)": 381.9, "ZBL": 474.8, "Kr–C": 306.8, "Molière": 402.7}, {"distance_Å": 1.1, "r²SCAN": 244.9, "LDA": 241.5, "PBE0": 244.9, "ωB97M-V": 245.5, "Hartree–Fock": 248.2, "MP2": 246.7, "CCSD(T)": 247.4, "ZBL": 306.0, "Kr–C": 185.0, "Molière": 236.5}, {"distance_Å": 1.2, "r²SCAN": 159.7, "LDA": 156.8, "PBE0": 160.0, "ωB97M-V": 160.6, "Hartree–Fock": 163.3, "MP2": 161.2, "CCSD(T)": 161.9, "ZBL": 201.7, "Kr–C": 112.8, "Molière": 140.0}, {"distance_Å": 1.3, "r²SCAN": 104.4, "LDA": 102.0, "PBE0": 104.9, "ωB97M-V": 105.5, "Hartree–Fock": 108.5, "MP2": 105.2, "CCSD(T)": 106.3, "ZBL": 135.6, "Kr–C": 69.29, "Molière": 83.48}, {"distance_Å": 1.4, "r²SCAN": 68.68, "LDA": 66.7, "PBE0": 69.23, "ωB97M-V": 69.76, "Hartree–Fock": 72.59, "MP2": 69.06, "CCSD(T)": 70.22, "ZBL": 92.87, "Kr–C": 42.87, "Molière": 50.07}, {"distance_Å": 1.5, "r²SCAN": 44.81, "LDA": 43.15, "PBE0": 45.36, "ωB97M-V": 45.93, "Hartree–Fock": 48.35, "MP2": 44.96, "CCSD(T)": 45.99, "ZBL": 64.61, "Kr–C": 26.67, "Molière": 30.19}, {"distance_Å": 1.6, "r²SCAN": 28.66, "LDA": 27.31, "PBE0": 29.22, "ωB97M-V": 29.71, "Hartree–Fock": 31.72, "MP2": 28.74, "CCSD(T)": 29.63, "ZBL": 45.59, "Kr–C": 16.67, "Molière": 18.28}, {"distance_Å": 1.8, "r²SCAN": 11.01, "LDA": 10.09, "PBE0": 11.52, "ωB97M-V": 11.87, "Hartree–Fock": 13.31, "MP2": 11.04, "CCSD(T)": 11.69, "ZBL": 23.52, "Kr–C": 6.588, "Molière": 6.779}, {"distance_Å": 2.0, "r²SCAN": 3.508, "LDA": 2.84, "PBE0": 3.948, "ωB97M-V": 4.188, "Hartree–Fock": 5.283, "MP2": 3.552, "CCSD(T)": 4.012, "ZBL": 12.59, "Kr–C": 2.637, "Molière": 2.545}, {"distance_Å": 2.2, "r²SCAN": 0.503, "LDA": -0.001, "PBE0": 0.871, "ωB97M-V": 1.034, "Hartree–Fock": 1.9, "MP2": 0.596, "CCSD(T)": 0.906, "ZBL": 6.926, "Kr–C": 1.066, "Molière": 0.965}, {"distance_Å": 2.4, "r²SCAN": -0.543, "LDA": -0.939, "PBE0": -0.245, "ωB97M-V": -0.135, "Hartree–Fock": 0.563, "MP2": -0.402, "CCSD(T)": -0.206, "ZBL": 3.885, "Kr–C": 0.435, "Molière": 0.369}, {"distance_Å": 2.6, "r²SCAN": -0.779, "LDA": -1.098, "PBE0": -0.542, "ωB97M-V": -0.469, "Hartree–Fock": 0.098, "MP2": -0.61, "CCSD(T)": -0.491, "ZBL": 2.211, "Kr–C": 0.179, "Molière": 0.142}], "closest_approach": {"about": "The turning point of a head-on collision with that energy in the centre-of-mass frame, by interpolating each method's energies.", "values": [{"energy_eV": 1, "distance_Å": {"r²SCAN": 2.148, "LDA": 2.103, "PBE0": 2.186, "ωB97M-V": 2.204, "Hartree–Fock": 2.311, "MP2": 2.156, "CCSD(T)": 2.19, "ZBL": 2.888, "Kr–C": 2.214, "Molière": 2.193}, "formulas'_errors_in_%_of_r²SCAN's_distance": {"ZBL": 34.4, "Kr–C": 3.1, "Molière": 2.1}, "of_the_methods_but_Hartree–Fock": {"spread_in_%_of_r²SCAN's_distance": 4.7, "against_ZBL": "all stop the atoms closer together"}}, {"energy_eV": 3, "distance_Å": {"r²SCAN": 2.023, "LDA": 1.993, "PBE0": 2.044, "ωB97M-V": 2.055, "Hartree–Fock": 2.114, "MP2": 2.025, "CCSD(T)": 2.047, "ZBL": 2.491, "Kr–C": 1.972, "Molière": 1.966}, "formulas'_errors_in_%_of_r²SCAN's_distance": {"ZBL": 23.1, "Kr–C": -2.5, "Molière": -2.8}, "of_the_methods_but_Hartree–Fock": {"spread_in_%_of_r²SCAN's_distance": 3.1, "against_ZBL": "all stop the atoms closer together"}}, {"energy_eV": 10, "distance_Å": {"r²SCAN": 1.819, "LDA": 1.802, "PBE0": 1.829, "ωB97M-V": 1.835, "Hartree–Fock": 1.864, "MP2": 1.819, "CCSD(T)": 1.831, "ZBL": 2.076, "Kr–C": 1.71, "Molière": 1.721}, "formulas'_errors_in_%_of_r²SCAN's_distance": {"ZBL": 14.2, "Kr–C": -6.0, "Molière": -5.4}, "of_the_methods_but_Hartree–Fock": {"spread_in_%_of_r²SCAN's_distance": 1.8, "against_ZBL": "all stop the atoms closer together"}}, {"energy_eV": 30, "distance_Å": {"r²SCAN": 1.59, "LDA": 1.58, "PBE0": 1.594, "ωB97M-V": 1.598, "Hartree–Fock": 1.613, "MP2": 1.591, "CCSD(T)": 1.597, "ZBL": 1.725, "Kr–C": 1.475, "Molière": 1.501}, "formulas'_errors_in_%_of_r²SCAN's_distance": {"ZBL": 8.5, "Kr–C": -7.2, "Molière": -5.6}, "of_the_methods_but_Hartree–Fock": {"spread_in_%_of_r²SCAN's_distance": 1.1, "against_ZBL": "all stop the atoms closer together"}}, {"energy_eV": 100, "distance_Å": {"r²SCAN": 1.31, "LDA": 1.305, "PBE0": 1.311, "ωB97M-V": 1.313, "Hartree–Fock": 1.32, "MP2": 1.312, "CCSD(T)": 1.315, "ZBL": 1.38, "Kr–C": 1.225, "Molière": 1.265}, "formulas'_errors_in_%_of_r²SCAN's_distance": {"ZBL": 5.3, "Kr–C": -6.5, "Molière": -3.5}, "of_the_methods_but_Hartree–Fock": {"spread_in_%_of_r²SCAN's_distance": 0.8, "against_ZBL": "all stop the atoms closer together"}}, {"energy_eV": 300, "distance_Å": {"r²SCAN": 1.053, "LDA": 1.05, "PBE0": 1.053, "ωB97M-V": 1.054, "Hartree–Fock": 1.056, "MP2": 1.055, "CCSD(T)": 1.055, "ZBL": 1.105, "Kr–C": 1.004, "Molière": 1.055}, "formulas'_errors_in_%_of_r²SCAN's_distance": {"ZBL": 4.9, "Kr–C": -4.6, "Molière": 0.2}, "of_the_methods_but_Hartree–Fock": {"spread_in_%_of_r²SCAN's_distance": 0.5, "against_ZBL": "all stop the atoms closer together"}}, {"energy_eV": 1000, "distance_Å": {"r²SCAN": 0.798, "LDA": 0.797, "PBE0": 0.798, "ωB97M-V": 0.798, "Hartree–Fock": 0.799, "ZBL": 0.842, "Kr–C": 0.777, "Molière": 0.834}, "formulas'_errors_in_%_of_r²SCAN's_distance": {"ZBL": 5.5, "Kr–C": -2.6, "Molière": 4.4}, "of_the_methods_but_Hartree–Fock": {"spread_in_%_of_r²SCAN's_distance": 0.2, "against_ZBL": "all stop the atoms closer together"}}, {"energy_eV": 3000, "distance_Å": {"r²SCAN": 0.6, "LDA": 0.599, "PBE0": 0.599, "ωB97M-V": 0.599, "Hartree–Fock": 0.6, "ZBL": 0.635, "Kr–C": 0.59, "Molière": 0.642}, "formulas'_errors_in_%_of_r²SCAN's_distance": {"ZBL": 5.9, "Kr–C": -1.5, "Molière": 7.1}, "of_the_methods_but_Hartree–Fock": {"spread_in_%_of_r²SCAN's_distance": 0.1, "against_ZBL": "all stop the atoms closer together"}}]}, "momentum_transfer_cross_section": {"about": "The classical scattering integral of 1 − cos θ over the impact area, at that energy in the centre-of-mass frame, by our own quadrature. A calculated curve counts only where it's positive, so the pair's attraction is left out. The nuclear stopping is the energy that the moving atom loses to one at rest, integrated over the impact area, and so is that area times half its loss in a head-on collision. It's for the elements' mean masses, and leaves out electronic stopping.", "values": [{"energy_eV": 100, "area_Å²": {"r²SCAN": 6.12, "LDA": 6.07, "PBE0": 6.13, "ωB97M-V": 6.15, "Hartree–Fock": 6.22, "MP2": 6.13, "CCSD(T)": 6.16, "ZBL": 6.82, "Kr–C": 5.25, "Molière": 5.54}, "formulas'_errors_in_%_of_r²SCAN's_area": {"ZBL": 11.3, "Kr–C": -14.2, "Molière": -9.4}, "nuclear_stopping": {"Au on Hg": {"energy_in_the_laboratory_eV": 198, "eV_Å²": {"r²SCAN": 606.0, "ZBL": 675.0}}, "Hg on Au": {"energy_in_the_laboratory_eV": 202, "eV_Å²": {"r²SCAN": 618.0, "ZBL": 688.0}}}}, {"energy_eV": 300, "area_Å²": {"r²SCAN": 4.06, "LDA": 4.04, "PBE0": 4.06, "ωB97M-V": 4.06, "Hartree–Fock": 4.09, "MP2": 4.07, "CCSD(T)": 4.08, "ZBL": 4.43, "Kr–C": 3.61, "Molière": 3.93}, "formulas'_errors_in_%_of_r²SCAN's_area": {"ZBL": 9.0, "Kr–C": -11.1, "Molière": -3.2}, "nuclear_stopping": {"Au on Hg": {"energy_in_the_laboratory_eV": 595, "eV_Å²": {"r²SCAN": 1210.0, "ZBL": 1320.0}}, "Hg on Au": {"energy_in_the_laboratory_eV": 606, "eV_Å²": {"r²SCAN": 1230.0, "ZBL": 1340.0}}}}, {"energy_eV": 1000, "area_Å²": {"r²SCAN": 2.38, "LDA": 2.37, "PBE0": 2.38, "ωB97M-V": 2.38, "Hartree–Fock": 2.39, "ZBL": 2.63, "Kr–C": 2.23, "Molière": 2.53}, "formulas'_errors_in_%_of_r²SCAN's_area": {"ZBL": 10.4, "Kr–C": -6.4, "Molière": 6.0}, "nuclear_stopping": {"Au on Hg": {"energy_in_the_laboratory_eV": 1982, "eV_Å²": {"r²SCAN": 2360.0, "ZBL": 2610.0}}, "Hg on Au": {"energy_in_the_laboratory_eV": 2018, "eV_Å²": {"r²SCAN": 2400.0, "ZBL": 2660.0}}}}, {"energy_eV": 3000, "area_Å²": {"r²SCAN": 1.38, "LDA": 1.38, "PBE0": 1.38, "ωB97M-V": 1.38, "Hartree–Fock": 1.38, "ZBL": 1.54, "Kr–C": 1.33, "Molière": 1.56}, "formulas'_errors_in_%_of_r²SCAN's_area": {"ZBL": 11.7, "Kr–C": -3.7, "Molière": 12.9}, "nuclear_stopping": {"Au on Hg": {"energy_in_the_laboratory_eV": 5946, "eV_Å²": {"r²SCAN": 4100.0, "ZBL": 4580.0}}, "Hg on Au": {"energy_in_the_laboratory_eV": 6055, "eV_Å²": {"r²SCAN": 4180.0, "ZBL": 4660.0}}}}]}, "electronic_states": {"about": "In r²SCAN. The screening is the energy as a share of the bare nuclei's repulsion. The spin is the excess of electrons with one spin over those with the other, or 2S. Where S² is well over S(S + 1), the determinant mixes several spin states, and its spin needn't be the true ground state's. Other methods' spins are given where their lowest configuration's differs. A dipole is positive if the second atom's end is. The next configuration's energy is over the lowest's, and is given only where one that was run lies within 1 eV. It has to differ in its numbers of σ, π, δ or φ electrons, or of doubly filled orbitals.", "values": [{"distance_Å": 0.45, "screening": 0.0407, "electrons": "53 σ, 64 π, 32 δ, 10 φ", "spin": 1, "S²": 1.75, "highest_filled_level_eV": -4.05, "dipole_D": -0.17, "spin_in_other_methods": {"LDA": 3, "PBE0": 3, "ωB97M-V": 3, "Hartree–Fock": 3, "MP2": 3, "CCSD(T)": 3}, "next_configuration_eV": 0.8, "starts_tried": 18}, {"distance_Å": 0.5, "screening": 0.0314, "electrons": "54 σ, 64 π, 32 δ, 9 φ", "spin": 1, "S²": 0.75, "highest_filled_level_eV": -4.2, "dipole_D": 0.29, "next_configuration_eV": 0.81, "starts_tried": 15}, {"distance_Å": 0.6, "screening": 0.0197, "electrons": "54 σ, 65 π, 32 δ, 8 φ", "spin": 1, "S²": 0.76, "highest_filled_level_eV": -1.99, "dipole_D": 0.57, "next_configuration_eV": 0.85, "starts_tried": 11}, {"distance_Å": 0.7, "screening": 0.013, "electrons": "54 σ, 65 π, 32 δ, 8 φ", "spin": 1, "S²": 0.76, "highest_filled_level_eV": -2.25, "dipole_D": 0.53, "starts_tried": 9}, {"distance_Å": 0.8, "screening": 0.0087, "electrons": "54 σ, 65 π, 32 δ, 8 φ", "spin": 1, "S²": 0.76, "highest_filled_level_eV": -2.92, "dipole_D": 0.48, "starts_tried": 8}, {"distance_Å": 0.9, "screening": 0.00596, "electrons": "54 σ, 65 π, 32 δ, 8 φ", "spin": 1, "S²": 0.75, "highest_filled_level_eV": -4.18, "dipole_D": 0.32, "starts_tried": 8}, {"distance_Å": 1.0, "screening": 0.00417, "electrons": "54 σ, 65 π, 32 δ, 8 φ", "spin": 1, "S²": 0.76, "highest_filled_level_eV": -6.02, "dipole_D": -0.2, "starts_tried": 12}, {"distance_Å": 1.1, "screening": 0.00296, "electrons": "54 σ, 65 π, 32 δ, 8 φ", "spin": 3, "S²": 3.76, "highest_filled_level_eV": -5.73, "dipole_D": -0.3, "next_configuration_eV": 0.84, "starts_tried": 15}, {"distance_Å": 1.2, "screening": 0.00211, "electrons": "54 σ, 65 π, 32 δ, 8 φ", "spin": 1, "S²": 1.31, "highest_filled_level_eV": -5.52, "dipole_D": -0.53, "spin_in_other_methods": {"Hartree–Fock": 3}, "next_configuration_eV": 0.21, "starts_tried": 15}, {"distance_Å": 1.3, "screening": 0.00149, "electrons": "54 σ, 65 π, 32 δ, 8 φ", "spin": 1, "S²": 0.76, "highest_filled_level_eV": -4.55, "dipole_D": 0.0, "starts_tried": 13}, {"distance_Å": 1.4, "screening": 0.00106, "electrons": "54 σ, 65 π, 32 δ, 8 φ", "spin": 1, "S²": 0.76, "highest_filled_level_eV": -3.86, "dipole_D": 0.18, "next_configuration_eV": 0.64, "starts_tried": 14}, {"distance_Å": 1.5, "screening": 0.000739, "electrons": "55 σ, 64 π, 32 δ, 8 φ", "spin": 1, "S²": 0.76, "highest_filled_level_eV": -3.66, "dipole_D": 0.27, "next_configuration_eV": 0.49, "starts_tried": 14}, {"distance_Å": 1.6, "screening": 0.000504, "electrons": "55 σ, 64 π, 32 δ, 8 φ", "spin": 1, "S²": 0.76, "highest_filled_level_eV": -4.09, "dipole_D": 0.4, "starts_tried": 6}, {"distance_Å": 1.8, "screening": 0.000218, "electrons": "55 σ, 64 π, 32 δ, 8 φ", "spin": 1, "S²": 0.76, "highest_filled_level_eV": -4.62, "dipole_D": 0.61, "starts_tried": 7}, {"distance_Å": 2.0, "screening": 7.71e-05, "electrons": "55 σ, 64 π, 32 δ, 8 φ", "spin": 1, "S²": 0.76, "highest_filled_level_eV": -4.93, "dipole_D": 0.79, "starts_tried": 7}, {"distance_Å": 2.2, "screening": 1.22e-05, "electrons": "55 σ, 64 π, 32 δ, 8 φ", "spin": 1, "S²": 0.76, "highest_filled_level_eV": -5.14, "dipole_D": 0.96, "starts_tried": 9}, {"distance_Å": 2.4, "screening": -1.43e-05, "electrons": "55 σ, 64 π, 32 δ, 8 φ", "spin": 1, "S²": 0.76, "highest_filled_level_eV": -5.3, "dipole_D": 1.1, "starts_tried": 9}, {"distance_Å": 2.6, "screening": -2.23e-05, "electrons": "55 σ, 64 π, 32 δ, 8 φ", "spin": 1, "S²": 0.76, "highest_filled_level_eV": -5.42, "dipole_D": 1.2, "starts_tried": 9}]}, "convergence_with_the_basis": [{"distance_Å": 0.6, "r²SCAN_eV": {"double_zeta": 3033.6, "triple_zeta": 2991.2, "quadruple_zeta": 2982.0}, "triple_over_quadruple_in_%": 0.3}, {"distance_Å": 1.1, "r²SCAN_eV": {"double_zeta": 250.9, "triple_zeta": 244.9, "quadruple_zeta": 242.8}, "triple_over_quadruple_in_%": 0.9}, {"distance_Å": 1.6, "r²SCAN_eV": {"double_zeta": 29.35, "triple_zeta": 28.66, "quadruple_zeta": 28.53}, "triple_over_quadruple_in_%": 0.5}, {"distance_Å": 2.0, "r²SCAN_eV": {"double_zeta": 3.722, "triple_zeta": 3.508, "quadruple_zeta": 3.487}, "triple_over_quadruple_in_%": 0.6}], "against_VASP": {"about": "How close VASP's PAW files can come. These are other runs than those above: r²SCAN without spin and with Fermi smearing of 0.3 eV, for the pair and its atoms, so that both codes treat spin and occupations alike. The values are free energies. VASP had its PBE-made files, a cubic box of 11 Å and the stated cutoff. Its error is against PySCF with all electrons, and includes those of its frozen cores, its overlapping spheres, its cutoff and its box, and that of PySCF's basis. The box's reached 3.5% in tests with Cs, at 3 eV. VASP's error is given as a percentage only where the all-electron repulsion is over 3 eV. A null is a run that didn't converge or finish, as VASP's may not where its spheres overlap far.", "values": [{"distance_Å": 1.2, "all_electrons_eV": 159.5, "VASP_eV": {"Au and Hg at 400 eV": 102.2, "Au_sv_GW and Hg_sv_GW at 900 eV": 171.8}, "error_in_%": {"Au and Hg at 400 eV": -35.9, "Au_sv_GW and Hg_sv_GW at 900 eV": 7.7}}, {"distance_Å": 1.3, "all_electrons_eV": 104.2, "VASP_eV": {"Au and Hg at 400 eV": 72.2, "Au_sv_GW and Hg_sv_GW at 900 eV": 112.3}, "error_in_%": {"Au and Hg at 400 eV": -30.7, "Au_sv_GW and Hg_sv_GW at 900 eV": 7.7}}, {"distance_Å": 1.4, "all_electrons_eV": 68.45, "VASP_eV": {"Au and Hg at 400 eV": 51.29, "Au_sv_GW and Hg_sv_GW at 900 eV": 72.78}, "error_in_%": {"Au and Hg at 400 eV": -25.1, "Au_sv_GW and Hg_sv_GW at 900 eV": 6.3}}, {"distance_Å": 1.5, "all_electrons_eV": 44.73, "VASP_eV": {"Au and Hg at 400 eV": 36.16, "Au_sv_GW and Hg_sv_GW at 900 eV": 46.78}, "error_in_%": {"Au and Hg at 400 eV": -19.1, "Au_sv_GW and Hg_sv_GW at 900 eV": 4.6}}, {"distance_Å": 1.6, "all_electrons_eV": 28.78, "VASP_eV": {"Au and Hg at 400 eV": 24.98, "Au_sv_GW and Hg_sv_GW at 900 eV": 29.72}, "error_in_%": {"Au and Hg at 400 eV": -13.2, "Au_sv_GW and Hg_sv_GW at 900 eV": 3.3}}, {"distance_Å": 1.8, "all_electrons_eV": 11.14, "VASP_eV": {"Au and Hg at 400 eV": 10.83, "Au_sv_GW and Hg_sv_GW at 900 eV": 11.36}, "error_in_%": {"Au and Hg at 400 eV": -2.8, "Au_sv_GW and Hg_sv_GW at 900 eV": 2.0}}, {"distance_Å": 2.0, "all_electrons_eV": 3.589, "VASP_eV": {"Au and Hg at 400 eV": 3.803, "Au_sv_GW and Hg_sv_GW at 900 eV": 3.663}, "error_in_%": {"Au and Hg at 400 eV": 6.0, "Au_sv_GW and Hg_sv_GW at 900 eV": 2.1}}, {"distance_Å": 2.2, "all_electrons_eV": 0.542, "VASP_eV": {"Au and Hg at 400 eV": 0.696, "Au_sv_GW and Hg_sv_GW at 900 eV": 0.588}}, {"distance_Å": 2.4, "all_electrons_eV": -0.543, "VASP_eV": {"Au and Hg at 400 eV": -0.46, "Au_sv_GW and Hg_sv_GW at 900 eV": -0.505}}]}, "notes_on_the_results": {"doubts": ["At 1.2 Å a coupled-cluster amplitude is over 0.25, so one determinant describes the pair poorly, and MP2 and CCSD(T) are less sure there."]}, "run_times": ["a free atom's levels in PySCF, in r²SCAN and then Hartree–Fock, to choose its frozen core, 2 runs (1 atoms): 8 to 28 s each on 16 vCPUs (AMD EPYC).", "all-electron runs of a free atom in PySCF: a search of its configurations in r²SCAN, and then LDA, PBE0, ωB97M-V, Hartree–Fock, MP2 and CCSD(T), 2 runs (1 atoms): 48 to 216 s each on 16 vCPUs (AMD EPYC, Intel Xeon).", "all-electron runs of the pair at each distance in PySCF: a search of its configurations in r²SCAN, and then LDA, PBE0, ωB97M-V, Hartree–Fock, MP2 and CCSD(T) (2 atoms): 7,719 s on 32 vCPUs (Intel Xeon).", "a search of the pair's configurations, in all-electron Hartree–Fock in PySCF (2 atoms): 3,226 s on 32 vCPUs (AMD EPYC).", "all-electron runs of a free atom in PySCF, from each high-spin filling of its s and d orbitals: r²SCAN, LDA, PBE0, ωB97M-V, Hartree–Fock, MP2 and CCSD(T) (1 atoms): 109 s on 16 vCPUs (AMD EPYC).", "all-electron r²SCAN single points without spin in PySCF, of the pair and its atoms (2 atoms): 463 s on 16 vCPUs (AMD EPYC)."]}